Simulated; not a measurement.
{"fragment": "Ta(N(CH3)2)2", "formula": "TaC4H12N2", "face": "Al₃Ta(110)", "about": "Part of a network of reactions for the thermal atomic layer deposition of Al3Ta on itself. The slab was cut from the crystal at rev-vdW-DF2's lattice (a = 3.846, c = 8.550 Å), and is 8.1 Å thick, with its lowest 57% of atoms held and Al outermost. In rev-vdW-DF2 it had the lowest surface energy of 23 endings of 9 low-index faces that aren't polar, each in its smallest cell, at chemical potentials midway between those of the film's equilibria with its two neighbouring solids. In rev-vdW-DF2's tests of this slab with Cl, CO and an adatom, a finer k-mesh than the energies' moved an energy of adsorption by up to 0.01 eV (0.7%), a wider cell (where the site was the same) by 0.01 eV (0.6%), and more held layers by 0.04 eV (2.3%), where the percentages are of those energies' mean size.", "method": "Plane-wave PAW DFT. rev-vdW-DF2 made the structures and vibrations, from starts that learned potentials proposed, and r²SCAN+rVV10, optB88-vdW and RPBE are single points on those structures. optB88-vdW is close kin to rev-vdW-DF2, so their agreement shows little, and RPBE has no dispersion, so it binds large fragments too weakly. A star marks what is adsorbed. Each fragment is alone in its cell on a clean face, where a film that grows is crowded and rough. Energies are electronic, with no zero-point energy unless they say so. The slab is Al66Ta18, with its lowest 48 atoms held, in a cell of 1.40 nm² by 25 Å, with a dipole correction. Its k-mesh is 2×2 shifted for structures and 3×3 for energies, which are extrapolated from a Gaussian smearing of 0.2 eV. Each energy had a search for lower electronic states. rev-vdW-DF2's also tested for a magnet, and the other methods have spin only where it found one. Free molecules and solids were relaxed in rev-vdW-DF2 too, in cells and meshes of their own, and each method has one cutoff for them and the slab. Atoms count as bonded within 1.22 times the sum of their covalent radii plus 0.1 Å, and hollows of different stacking aren't told apart. Wavenumbers are with the slab held still, so by the reduced mass the stretch of a bond to one of its atoms is too low, by up to about half where that atom is much the lighter.", "search": "The learned potential PET-MAD relaxed 112 starts, which were made by docking it at random sites. It then tried 96 changes to the lowest. Another learned potential relaxed 144 more starts. DFT relaxed 5 of the proposed structures.", "known_errors": ["Against 9 binding energies of H, O and small molecules on Ru, Rh and Ir, derived from measurements, the mean absolute error was 0.33 eV (29% of the mean size) in rev-vdW-DF2, 0.49 (43%) in r²SCAN+rVV10, 0.33 (29%) in optB88-vdW and 0.29 (25%) in RPBE. In rev-vdW-DF2, all of them were too strong. RPBE's error is mostly that of NH₃ and two alkanes, which it binds too weakly or not at all. In rev-vdW-DF2, 7 differences between them of over 0.2 eV (0.61 on average) were 25% off, and 100% had the right sign. So rev-vdW-DF2 missed our pass mark (0.2 eV and 25%, with differences under 50% off and 85% right in sign). Trends between faces are barely tested. No measured case had a halogen, a precursor or a large ligand, or was on Mo or a compound.", "In all 26 whole reactions that were checked against tabulated enthalpies (of metal halides, carbonyls and RuO₄), all four methods put the way from the gaseous precursor to the film too far uphill, by a mean 1.6 to 1.9 eV a molecule (47% to 57% of the mean size). Their spread doesn't show this error, and how it's shared among the steps is unknown.", "A random 75 early fragments were searched again, about three times as hard and from another seed. In rev-vdW-DF2 that found a state over 0.1 eV lower (3% of a mean formation energy) in 6 of them, by at most 0.8 eV. The larger ones among them had had about 50 to 65 starts on PET-MAD, where later ones have 112."], "formation_energy_eV": {"reaction": "Ta(solid) + 4 CH4(g) + 2 NH3(g) → Ta(N(CH3)2)2* + 5 H2(g)", "rev-vdW-DF2": 2.71, "r²SCAN+rVV10": 3.14, "optB88-vdW": 2.51, "RPBE": 4.69, "range": "2.18 eV, 67% of their mean size (0.63 eV without RPBE)", "signs": "agree"}, "in_rev-vdW-DF2": {"bonded": "Ta to 4 Al and 1 Ta; N to 1 Al (×2)", "bonds_to_the_slab_Å": {"Ta1–Ta(s)": [2.63], "Ta1–Al(s)": [2.8, 2.81, 2.86, 2.87], "N6–Al(s)": [2.06], "N15–Al(s)": [2.06]}, "own_bonds_Å": {"Ta1–N6": 2.15, "C2–N6": 1.48, "N6–C7": 1.48, "Ta1–N15": 2.15, "C11–N15": 1.48, "N15–C16": 1.48}, "bader_charge_e": -1.02, "bader_charges_e": {"Ta1": 0.52, "C2": 0.29, "N6": -1.34, "C7": 0.28, "C11": 0.29, "N15": -1.34, "C16": 0.28}, "work_function_eV": {"clean": 4.01, "with_it": 3.23}, "d_band_centre_of_the_bonded_atoms_when_clean_eV": 0.47, "largest_move_of_a_slab_atom_Å": 0.17, "poses_and_their_eV_above_it_on_the_structures_mesh": [["Ta to 4 Al and 1 Ta; N to 1 Al (×2)", 0.0], ["Ta to 4 Al and 1 Ta; N to 1 Al", 0.02], ["Ta to 4 Al and 1 Ta; N to 1 Al (×2)", 0.06], ["Ta to 5 Al; N to 1 Al", 0.2], ["Ta to 5 Al; N to 1 Al (×2)", 0.49]], "structure_Å": "Ta1 0.00 0.00 1.32; C2 -0.84 -2.51 2.99; H3 0.09 -2.94 2.59; H4 -0.63 -2.09 3.99; H5 -1.58 -3.33 3.11; N6 -1.37 -1.48 2.08; C7 -2.63 -0.95 2.66; H8 -2.43 -0.51 3.65; H9 -3.06 -0.18 2.01; H10 -3.37 -1.76 2.79; C11 0.83 2.52 2.99; H12 -0.10 2.95 2.58; H13 1.57 3.33 3.12; H14 0.62 2.09 3.99; N15 1.37 1.49 2.07; C16 2.62 0.96 2.66; H17 2.43 0.52 3.65; H18 3.06 0.19 2.01; H19 3.36 1.78 2.78; Ta(s) 0.00 0.00 -1.31; Al(s) 1.37 -2.12 0.10; Al(s) -1.38 2.12 0.10; Al(s) -1.44 -2.17 0.14; Al(s) 1.43 2.18 0.14"}, "run_times": ["a search for a fragment's poses with the learned potential PET-MAD (103 atoms): 881 s on 16 vCPUs (AMD EPYC).", "relaxations with a learned potential, and not DFT (103 atoms): 37 s on one shared H100.", "rev-vdW-DF2 relaxation of a slab, 6 runs (84 to 103 atoms): 35 to 281 s each on 16 vCPUs (AMD EPYC).", "rev-vdW-DF2 single point on a slab, with a search for lower electronic states, 4 runs (84 to 103 atoms): 18 to 566 s each on 16 vCPUs (AMD EPYC, Intel Xeon).", "r²SCAN+rVV10 single point on a slab, with a search for lower electronic states, 2 runs (84 to 103 atoms): 126 to 304 s each on 16 vCPUs (AMD EPYC, Intel Xeon).", "optB88-vdW single point on a slab, with a search for lower electronic states, 2 runs (84 to 103 atoms): 29 to 167 s each on 16 vCPUs (AMD EPYC, Intel Xeon).", "RPBE single point on a slab, with a search for lower electronic states, 2 runs (84 to 103 atoms): 28 to 39 s each on 16 vCPUs (AMD EPYC).", "rev-vdW-DF2 force constants of an adsorbate by finite differences in the DFT code, 4 runs (103 atoms): 339 to 1,822 s each on 16 vCPUs (AMD EPYC, Intel Xeon)."]}